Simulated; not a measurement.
{"formula": "LaCuSnSe3", "space_group": "Cmcm", "property": "refractive index and optical absorption", "method": {"name": "r²SCAN+rVV10 by independent particles, moved to HSE06's gap, without excitons, local fields, phonons or spin–orbit coupling", "program": "dft", "known_error": "In our tests on 54 crystals with direct gaps over 1.2 eV, it missed the refractive index measured below the gap by 3% on average, while Abbe numbers were about a quarter too high, and absorption near the edge was often only half the measured."}, "notes": ["r²SCAN+rVV10 misplaces the f levels of La, so the transitions from or to them are unreliable.", "The onsets share the error of HSE06's gap. In our tests on 80 compounds of Cu or Ag, HSE06 missed the measured gap by 0.35 eV on average, and was usually too narrow.", "Coordinates of k are in the reciprocal axes of the conventional cell.", "The remaining notes are on the crystal's structure and ground state.", "r²SCAN+rVV10 puts Cu's and Ag's filled d levels too high, so such a compound's gap is typically 0.6 to 1.1 eV too narrow, and can close."], "caution": "Some of these results are doubtful; see the notes after them.", "structure": {"cell": {"a": 4.105, "b": 13.29, "c": 11.143}, "sites": [["La", "4a", 0, 0, 0], ["Cu", "4c", 0, 0.4698, 0.25], ["Sn", "4c", 0, 0.7618, 0.25], ["Se", "4c", 0, 0.0801, 0.25], ["Se", "8f", 0, 0.3519, 0.0815]], "relaxed_in": "r²SCAN+rVV10", "starting_structure": "a calculated one from the Open Quantum Materials Database"}, "values": {"refractive_index_at_long_wavelengths": 3.18, "electronic_permittivity": 10.1, "refractive_index_at_589_nm": 3.87, "refractive_index_at_589_nm_by_polarisation": {"along a": 4.12, "along b": 3.91, "along c": 3.57}, "birefringence_at_long_wavelengths": 0.311, "birefringence_at_589_nm": 0.551, "abbe_number": null, "onset_of_direct_absorption_at_1_per_μm_eV": 1.99, "onset_above_band_gap_eV": 0.21, "onset_of_direct_absorption_at_10_per_μm_eV": 2.53, "direct_absorption_at_589_nm_per_μm": 2.1, "efficiency_of_an_ideal_solar_cell_0.5_μm_thick_by_direct_absorption_percent": 19.8}, "ground_state": {"method": "r²SCAN+rVV10", "program": "dft", "energy_above_hull_meV_per_atom": 103, "magnetic_order": "none"}, "notes_on_the_results": {"notes": ["Every transition is moved up by 0.40 eV, which makes the least direct gap 1.95 eV, as in HSE06. The band gap in HSE06 is 1.78 eV, and without phonons nothing is absorbed between the two.", "The transition across r²SCAN+rVV10's least direct gap, at a point near k = (0, 0.48, 0), is weak: its Kane energy 2|p|²/m is 0.42 eV, as a mean over polarisations (0.00 along a, 1.3 along b and 0.00 along c). The first transition at that point whose mean Kane energy is 1 eV or more lies 0.40 eV higher.", "Some polarisation reaches 1 per μm at 1.96 eV, and at 2.15 eV all of them do, a spread of 0.19 eV. By axis, it is first reached at 2.00 eV along a, 1.96 eV along b and 2.15 eV along c.", "Up to 9 eV, the mean ε₂, smoothed by 0.1 eV, has a peak of 19 at 3.3 eV.", "Light of 589 nm lies above the direct gap, so the index there is the real part of a complex one, which we haven't tested and which can change fast with the wavelength. The mean index rises by 0.6023 from 656 to 486 nm, for an Abbe number of 4.8, which doesn't count, since the crystal absorbs at or near those wavelengths.", "Sunlight (AM1.5G) offers 20.1 mA/cm² above the band gap of 1.78 eV, of which a film 500 nm thick on a mirror, with no reflection at its front, absorbs 14.6 by direct transitions. With only the radiative loss of a perfect absorber with that gap, a film's efficiency would be 19.8%.", "Spin–orbit coupling, which is left out, narrows the least direct gap by 0.05 eV, and may move the onsets by as much."]}, "run_times": {"this_property": ["HSE06 single point with band energies (12 atoms, 81 k-points, bands at 7 k-points): 71 s on 16 vCPUs (Intel Xeon).", "r²SCAN+rVV10 single point with independent-particle optics (12 atoms, 81 k-points, 172 bands, k·p interpolation between the k-points): 2.6 min on 4 vCPUs (Intel Xeon).", "r²SCAN+rVV10 single point with independent-particle optics (12 atoms, 81 k-points, 1 k-point for the optics, 46 empty bands): 79 s on 4 vCPUs (Intel Xeon).", "Together these used 34 vCPU-minutes."]}}